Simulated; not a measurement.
{"formula": "Zn3In2O6", "space_group": "P2_1/m", "property": "effective masses", "method": {"name": "r²SCAN without spin–orbit coupling or phonons, as the bare bands' conductivity masses, averaged over each edge's carriers at 300 K", "program": "The DFT code and BoltzTraP2 26.3.1"}, "notes": ["A carrier's mass is the harmonic mean over directions.", "The distance to the next band is the least at one k-point, among the states within 0.1 eV of the edge.", "Spin–orbit coupling on its heavy atoms can change the masses markedly.", "Coordinates of k are in the reciprocal axes of the conventional cell.", "The remaining notes are on the crystal's structure and ground state.", "The gap of an oxide of Zn, Cd, In or tetravalent Sn in r²SCAN is often half the real one."], "caution": "Some of these results are doubtful; see the notes after them.", "values": {"electron_mass_mₑ": 0.21, "electron_masses_by_direction_mₑ": {"along b": 0.2, "along a": 0.2, "normal to the ab plane": 0.23}, "electron_density_of_states_mass_mₑ": 0.2, "effective_density_of_conduction_states_at_300_K_per_cm3": 2.3e+18, "conduction_bottom_at": "Γ", "distance_to_the_next_conduction_band_eV": 1.45, "hole_mass_mₑ": 2.1, "hole_masses_by_direction_mₑ": {"along a": 1.6, "along b": 1.6, "normal to the ab plane": 5.7}, "hole_density_of_states_mass_mₑ": 4.0, "effective_density_of_valence_states_at_300_K_per_cm3": 2e+20, "valence_top_at": "zone-boundary point k = (0, 0, 0.5)", "distance_to_the_next_valence_band_eV": 0.0}, "structure": {"cell": {"a": 5.84, "b": 6.751, "c": 14.114, "beta": 97.89}, "sites": [["Zn", "2e", 0.2312, 0.25, 0.2131], ["Zn", "2e", 0.3548, 0.25, 0.5907], ["Zn", "4f", 0.1343, 0.0009, 0.4097], ["Zn", "4f", 0.2599, 0.5036, 0.7862], ["In", "2a", 0, 0, 0], ["In", "2e", 0.4984, 0.25, 0.9985], ["In", "2e", 0.6306, 0.25, 0.4019], ["In", "2e", 0.7533, 0.25, 0.7665], ["O", "2e", 0.1879, 0.25, 0.0725], ["O", "2e", 0.3001, 0.25, 0.4283], ["O", "2e", 0.3918, 0.25, 0.7465], ["O", "2e", 0.5768, 0.25, 0.2491], ["O", "2e", 0.6956, 0.25, 0.5986], ["O", "2e", 0.8061, 0.25, 0.9201], ["O", "4f", 0.0763, 0.0139, 0.2552], ["O", "4f", 0.1881, 0.0031, 0.5725], ["O", "4f", 0.308, 0.5031, 0.9268]], "relaxed_in": "r²SCAN", "starting_structure": "a calculated one from the Alexandria database"}, "ground_state": {"method": "r²SCAN", "program": "dft", "energy_above_hull_meV_per_atom": 40, "magnetic_order": "none"}, "notes_on_the_results": {"notes": ["The valence band comes within 0.02 eV of its top at Γ too.", "Two bands meet at the valence top.", "The gap of these bands, 1.21 eV, is well under HSE06's with spin–orbit coupling, 2.38, so a light band's mass is probably too light."], "on_the_method": {"known_error": "These bands' gap is far from HSE06's, which our tests don't cover, and a light band's mass can then be off by a factor of two or more."}}, "run_times": {"this_property": ["r²SCAN single point with band energies, 7 runs (44 atoms, 24 k-points): from 10 s (bands at 1 k-point) to 2.1 min (bands at 320 k-points) on 16 vCPUs (AMD EPYC), summing to 7.8 min.", "BoltzTraP2, band interpolation and Boltzmann transport (44 atoms, 9 bands, 606 irreducible k-points): 15 s on 4 vCPUs (AMD EPYC).", "Together these used 2.1 vCPU-hours."]}}